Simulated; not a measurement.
{"formula": "ZrPt6Zn", "space_group": "P4/mmm", "property": "electric field gradients and quadrupole couplings", "method": {"name": "r²SCAN", "program": "dft", "known_error": "These runs use's own PAW data, which differ from the ground state's."}, "notes": ["The gradients are for atoms at rest. Vzz is the tensor's principal value of largest size. A coupling is the size of eQVzz/h, for the isotope's tabulated quadrupole moment Q (Stone, IAEA, INDC(NDS)-0833, 2021). A site's number counts its element's sites in the structure's order.", "Spin–orbit coupling is left out, which can move the gradients at and beside Pt. In our tests it moved some heavy elements' by next to nothing, and Bi's in Bi₂Se₃ by over half."], "caution": "Some of these results are doubtful; see the notes after them.", "values": {"sites": {"Zr": {"Vzz_1e21_V_per_m2": -0.55, "asymmetry": 0.0, "isotope": "91Zr", "quadrupole_coupling_size_MHz": 2.32, "highest_NQR_line_MHz": 0.696}, "Pt1": {"Vzz_1e21_V_per_m2": -12.0, "asymmetry": 0.0, "Vzz_axis": "along c"}, "Pt2": {"Vzz_1e21_V_per_m2": -1.72, "asymmetry": 0.0, "Vzz_axis": "along c"}, "Pt3": {"Vzz_1e21_V_per_m2": -7.23, "asymmetry": 0.02, "Vzz_axis": "at right angles to c"}, "Zn": {"Vzz_1e21_V_per_m2": 0.44, "asymmetry": 0.0, "isotope": "67Zn", "quadrupole_coupling_size_MHz": 1.29, "highest_NQR_line_MHz": 0.388}}}, "structure": {"cell": {"a": 3.983, "c": 7.825}, "sites": [["Zr", "1a", 0, 0, 0], ["Pt", "1c", 0.5, 0.5, 0], ["Pt", "1d", 0.5, 0.5, 0.5], ["Pt", "4i", 0, 0.5, 0.2558], ["Zn", "1b", 0, 0, 0.5]], "relaxed_in": "r²SCAN", "starting_structure": "a calculated one from the Alexandria database"}, "ground_state": {"method": "r²SCAN", "program": "dft", "energy_above_hull_meV_per_atom": 0, "magnetic_order": "none"}, "notes_on_the_results": {"notes": ["By Löwdin's projections in the DFT code, Pt1's d orbitals hold 8.96 electrons, and dxy + dx²−y² − (dxz + dyz)/2 − dz² is +0.01, with z along the axis of Vzz; Pt2's d orbitals hold 9.06 electrons, and dxy + dx²−y² − (dxz + dyz)/2 − dz² is +0.13, with z along the axis of Vzz; Pt3's d orbitals hold 9.01 electrons, and dxy + dx²−y² − (dxz + dyz)/2 − dz² is +0.07, with z along the axis of Vzz. These counts move charge from anions to cations, so they compare only between sites with like neighbours, and to about 0.03 electron. A positive imbalance makes Vzz more positive, but uneven p orbitals, which aren't counted, often outweigh it.", "The gradient at Pt1, Pt2 and Pt3 is what is left of large parts that cancel.", "At Zr and Zn, a coarser mesh of k-points may change the gradient by up to a quarter, or by 0.04 × 10²¹ V/m² where it is small.", "We haven't compared a gradient at Pt1, Pt2 and Pt3 with measurement, so the known error doesn't cover it."]}, "run_times": {"this_property": ["r²SCAN single point with electric field gradients (8 atoms, 3,150 k-points): 37 s on 4 vCPUs (Intel Xeon).", "r²SCAN single point with electric field gradients on a coarser k-mesh as a check (8 atoms, 1,536 k-points): 2.6 min on 4 vCPUs (Intel Xeon).", "r²SCAN single point (8 atoms, 810 k-points): 26 s on 4 vCPUs (AMD EPYC).", "Together these used 14 vCPU-minutes."]}}